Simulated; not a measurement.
{"formula": "MgInNpCl6", "space_group": "P-31c", "property": "Bader charges", "method": {"name": "r²SCAN+U (U = 1 eV on Np), with Bader's analysis of the density", "program": "our DFT code", "known_error": "In our tests on over 100 crystals, our DFT code's and VASP's mean charges of an element differed by 0.01 e in the median, and by about 0.3 e at most, in perchlorates, where our DFT code's match a calculation with all the electrons."}, "notes": ["A Bader charge is not an oxidation state: in a salt it's usually smaller, and in an alloy it also counts how the atoms share the space.", "Our own script averages the atoms' charges, and gives any maximum of the density on a bond between two like atoms of a non-metal or metalloid to those atoms.", "The values leave out spin–orbit coupling.", "The remaining notes are on the crystal's structure and ground state.", "The ground state's moments on neptunium are the spins alone, without the orbital moments that spin–orbit coupling brings. The real moments on neptunium, and their order, may be quite different, or they may vanish.", "With spin–orbit coupling a gap in r²SCAN+U is usually too narrow, so it needn't be nearer the real one than the gap without.", "r²SCAN+U can choose the wrong magnetic order, or give one to a crystal that really has none."], "caution": "The crystal's structure or ground state is in some doubt; see the notes after the results.", "values": {"mean_charges_e": {"Mg": 1.74, "In": 0.85, "Np": 2.12, "Cl": -0.79}, "mean_basin_volumes_Å3": {"Mg": 5.6, "In": 33.2, "Np": 21.7, "Cl": 35.0}}, "structure": {"cell": {"a": 6.947, "c": 13.443}, "sites": [["Mg", "2c", "1/3", "2/3", 0.25], ["In", "2b", 0, 0, 0], ["Np", "2d", "2/3", "1/3", 0.25], ["Cl", "12i", 0.0267, 0.3822, 0.1418]], "relaxed_in": "r²SCAN+U (U = 1 eV on Np)", "starting_structure": "a calculated one from the Alexandria database"}, "ground_state": {"method": "r²SCAN+U", "program": "our DFT code", "energy_above_hull_meV_per_atom": 60, "magnetic_order": "ferromagnetic", "kind_of_order_is_decided_in_this_method": false}, "notes_on_the_results": {"notes": ["The basins leave out 4% of the cell, where the density is under 0.001 electrons per bohr³.", "The remaining notes are on the crystal's structure and ground state.", "The magnetic order is undecided, since the lowest states are too close to rank with confidence."]}, "run_times": {"this_property": ["Our DFT code, r²SCAN+U single point with Bader charges (18 atoms, 75 k-points, spin-polarised): 34 s on 16 vCPUs (Intel Xeon)."]}}